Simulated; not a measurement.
{"formula": "K3Se2S", "space_group": "P-62m", "property": "relaxed structure and formation energy", "method": {"name": "r²SCAN+rVV10", "program": "dft"}, "notes": ["A learned potential took the relaxation's first steps, and DFT finished it. No distortion of lower symmetry was looked for, except any that an order of spins or orbitals brings, so the crystal may be unstable against one.", "The hull is built from a list of measured and predicted phases of these elements, in the same method. Most of those were relaxed by a learned potential and then loosely by DFT, which in a few left the potential's cell as it was.", "A label such as K1 counts that element's sites, in the structure's order.", "The formation energy is relative to bcc K, trigonal Se and orthorhombic S₈.", "Our list of phases has no other structure of this formula, so none was compared."], "caution": "Some of these results are doubtful; see the notes after them.", "values": {"formation_energy_eV_per_atom": -1.114, "energy_above_hull_meV_per_atom": 0, "cohesive_energy_eV_per_atom": 2.99, "band_gap_eV": 1.03, "gap_is_direct": false, "least_direct_gap_eV": 1.54, "density_g_per_cm3": 2.63, "volume_Å3_per_atom": 32.4, "magnetic_order": "none", "dimensions_of_bonding": 3, "is_polar": false, "nearest_neighbours_Å": {"S–S": 2.13, "Se–Se": 2.41, "K–S": 3.19}, "neighbours": {"K1": "2 S at 3.24 Å and 4 Se at 3.28 Å", "K2": "2 S at 3.19 Å and 4 Se at 3.35 Å", "Se": "1 Se at 2.41 Å and 6 K (3 at 3.28 and 3 at 3.35 Å)", "S": "1 S at 2.13 Å and 6 K (3 at 3.19 and 3 at 3.24 Å)"}, "lowest_mixture_of_other_formulas": [{"formula": "K2Se2", "space_group": "P-62m", "share_of_atoms": 0.667, "formation_energy_eV_per_atom": -1.11, "structure_is_from": "the Materials Project"}, {"formula": "K2S2", "space_group": "P-62m", "share_of_atoms": 0.333, "formation_energy_eV_per_atom": -1.119, "structure_is_from": "the Materials Project"}], "energy_above_that_mixture_meV_per_atom": -1}, "structure": {"cell": {"a": 8.679, "c": 5.96}, "sites": [["K", "3f", 0.3006, 0, 0], ["K", "3g", 0.654, 0, 0.5], ["Se", "4h", "1/3", "2/3", 0.2026], ["S", "2e", 0, 0, 0.3213]], "relaxed_in": "r²SCAN+rVV10", "before_relaxation": {"source": "a calculated one from the Open Quantum Materials Database", "space_group": "P-62m", "cell": {"a": 8.812, "c": 6.032}, "sites": [["K", "3f", 0.2985, 0, 0], ["K", "3g", 0.6537, 0, 0.5], ["Se", "4h", "1/3", "2/3", 0.2025], ["S", "2e", 0, 0, 0.3228]]}}, "notes_on_the_results": {"notes": ["The relaxed crystal is itself among the listed phases, one from OQMD.", "No moments survive from a start with parallel spins.", "The band gap is indirect, from Γ to A. The least direct gap lies at A.", "At its size, the gap in r²SCAN+rVV10 is typically 20 to 40% too narrow, by our tests, and can be under half the real one."], "on_the_method": {"known_error": "On compounds with a large volume per atom in our tests, it missed measured formation enthalpies by 0.06 eV per atom and volumes by 1.7% on average. Its competing phases and elements may have used any of our builds. Put on one zero, their energies agreed within 0.13 meV per atom in nine of ten, but about one magnetic run in fifty ended in another state."}}, "run_times": {"relaxation_and_ground_state": ["r²SCAN+rVV10 single point, 2 runs (12 atoms): 31 s (36 k-points, spin-polarised) and 37 s (175 k-points) on 4 vCPUs (Intel Xeon).", "r²SCAN+rVV10 relaxation (12 atoms, 36 k-points, 7 steps): 44 s on 4 vCPUs (Intel Xeon).", "r²SCAN+rVV10 single point with band energies (12 atoms, 36 k-points, bands at 45 k-points): 21 s on 16 vCPUs (Intel Xeon).", "r²SCAN+rVV10 single point with band energies (12 atoms, 36 k-points, bands at 12 k-points): 24 s on 4 vCPUs (Intel Xeon).", "Together these used 15 vCPU-minutes."]}}